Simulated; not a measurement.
{"formula": "BaAlPbH", "space_group": "P3m1", "property": "band gap", "method": {"name": "HSE06, without phonons or spin–orbit coupling, but for the values that name the coupling", "program": "dft", "known_error": "In our tests on 56 compounds of Tl, Pb or Bi, HSE06 without spin–orbit coupling missed the measured gap by 0.5 eV on average, and was usually too wide."}, "notes": ["The change that spin–orbit coupling makes to the gap is from HSE06 made self-consistent with it.", "The gap with the coupling is the one to compare with measurement.", "In our tests on 16 gaps under 4 eV, HSE06 with the coupling was 0.2 eV narrower than measured on average, and it can be 1 eV narrower in an ionic crystal.", "The remaining notes are on the crystal's structure and ground state.", "The ground state's two gaps alone don't show whether spin–orbit coupling has inverted the bands."], "caution": "Some of these results are doubtful; see the notes after them.", "values": {"band_gap_eV": 0.82, "gap_type": "direct", "valence_top_at": "A", "conduction_bottom_at": "A", "least_direct_gap_eV": 0.82, "band_gap_with_spin_orbit_eV": 0.43, "least_direct_gap_with_spin_orbit_eV": 0.43}, "structure": {"cell": {"a": 4.639, "c": 5.322}, "sites": [["Ba", "1a", 0, 0, 0], ["Al", "1b", "1/3", "2/3", 0.4257], ["Pb", "1c", "2/3", "1/3", 0.5536], ["H", "1b", "1/3", "2/3", 0.1036]], "relaxed_in": "r²SCAN+rVV10", "starting_structure": "a calculated one, made by putting other elements into a structure from the Materials Project or the Crystallography Open Database and relaxing it with the learned potential PET-OMat"}, "ground_state": {"method": "r²SCAN+rVV10", "program": "dft", "energy_above_hull_meV_per_atom": 0, "band_gap_eV": 0.69, "band_gap_with_spin_orbit_eV": 0.32, "magnetic_order": "none"}, "notes_on_the_results": {"notes": ["In so narrow a gap the coupling may have inverted the bands, which this calculation doesn't check."]}, "run_times": {"this_property": ["HSE06 single point (4 atoms, 144 k-points): 7 s on 16 vCPUs (Intel Xeon).", "HSE06+SOC single point (4 atoms, 144 k-points): 32 s on 16 vCPUs (Intel Xeon).", "Together these used 10 vCPU-minutes."]}}